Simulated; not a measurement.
{"formula": "MgPt7In2P2", "space_group": "I4/mmm", "property": "relaxed structure and formation energy", "method": {"name": "r²SCAN", "program": "our DFT code", "known_error": "On alloys and other crystals with few anions or none in our tests, it missed measured formation enthalpies by 0.05 eV per atom and volumes by 1.5% on average. Its competing phases and elements may have used any of our builds. Put on one zero, their energies agreed within 0.13 meV per atom in nine of ten, but about one magnetic run in fifty ended in another state."}, "notes": ["A learned potential took the relaxation's first steps, and DFT finished it. No distortion of lower symmetry was looked for, except any that an order of spins or orbitals brings, so the crystal may be unstable against one.", "The values with spin–orbit coupling rest on a further run, with no atom moved. All the others leave it out. In our tests on six compounds, our DFT code and VASP differed by 0.01 eV per atom on average in the coupling's effect on the formation energy.", "The hull is built from a list of measured and predicted phases of these elements, in the same method. Most of those were relaxed by a learned potential and then loosely by DFT, which in a few left the potential's cell as it was.", "In our tests the cohesive energies of 22 transition metals missed by 0.4 eV per atom on average, and a compound carries its elements' errors in proportion.", "The states at the Fermi level are averaged over about 0.1 eV.", "A label such as Pt1 counts that element's sites, in the structure's order.", "Our list of phases has no other structure of this formula, so none was compared."], "structure": {"cell": {"a": 3.862, "c": 29.451}, "sites": [["Mg", "2a", 0, 0, 0], ["Pt", "2b", 0, 0, 0.5], ["Pt", "4e", 0, 0, 0.3077], ["Pt", "8g", 0, 0.5, 0.0709], ["In", "4e", 0, 0, 0.2121], ["P", "4e", 0, 0, 0.3846]], "relaxed_in": "r²SCAN", "before_relaxation": {"source": "a calculated one from the Alexandria database", "space_group": "I4/mmm", "cell": {"a": 3.89, "c": 29.802}, "sites": [["Mg", "2a", 0, 0, 0], ["Pt", "2b", 0, 0, 0.5], ["Pt", "4e", 0, 0, 0.3081], ["Pt", "8g", 0, 0.5, 0.0708], ["In", "4e", 0, 0, 0.2126], ["P", "4e", 0, 0, 0.3849]]}}, "values": {"formation_energy_eV_per_atom": -0.593, "energy_above_hull_meV_per_atom": 73, "cohesive_energy_eV_per_atom": 5.01, "band_gap_eV": 0.0, "states_at_fermi_level_per_eV_per_atom": 0.36, "unenhanced_sommerfeld_coefficient_mJ_per_K2_per_mol_of_atoms": 0.85, "density_g_per_cm3": 12.71, "volume_Å3_per_atom": 18.31, "magnetic_order": "none", "formation_energy_with_spin_orbit_eV_per_atom": -0.56, "band_gap_with_spin_orbit_eV": 0.0, "states_at_fermi_level_with_spin_orbit_per_eV_per_atom": 0.36, "dimensions_of_bonding": 3, "is_polar": false, "nearest_neighbours_Å": {"Pt–P": 2.27, "Mg–Pt": 2.73, "Pt–In": 2.79}, "neighbours": {"Mg": "12 Pt (4 at 2.73 and 8 at 2.84 Å) [cuboctahedron]", "Pt1": "4 Mg at 2.73 Å and 8 Pt at 2.84 Å [cuboctahedron]", "Pt2": "1 P at 2.27 Å and 5 In (4 at 2.79 and 1 at 2.82 Å)", "Pt3": "2 P at 2.33 Å (112° apart), 6 Pt (4 at 2.73 and 2 at 2.84 Å) and 2 Mg at 2.84 Å", "In": "5 Pt (4 at 2.79 and 1 at 2.82 Å) [square pyramid]", "P": "5 Pt (1 at 2.27 and 4 at 2.33 Å)"}, "shortest_distances_of_other_pairs_Å": {"In–In": 3.53, "Mg–Mg": 3.86}, "lowest_mixture_of_other_formulas": [{"formula": "MgPt5P", "space_group": "P4/mmm", "share_of_atoms": 0.467, "formation_energy_eV_per_atom": -0.643, "structure_is_from": "the Materials Project"}, {"formula": "PtIn", "space_group": "P6_3/mmc", "share_of_atoms": 0.317, "formation_energy_eV_per_atom": -0.626, "structure_is_from": "OQMD"}, {"formula": "PtP2", "space_group": "Pa-3", "share_of_atoms": 0.15, "formation_energy_eV_per_atom": -0.794, "structure_is_from": "the Materials Project"}, {"formula": "Mg2Pt5In", "space_group": "Pbam", "share_of_atoms": 0.067, "formation_energy_eV_per_atom": -0.734, "structure_is_from": "Alexandria"}], "energy_above_that_mixture_meV_per_atom": 73}, "notes_on_the_results": {"notes": ["The formation energy is relative to hcp Mg, fcc Pt, tetragonal In and black P (measured enthalpies usually start from red P or else from white P, which lies higher).", "No lower state came from starting with parallel spins."]}, "run_times": {"relaxation_and_ground_state": ["The learned potential PET-MAD, first guess at the structure, which DFT may not use (12 atoms): 16 s on 4 vCPUs (AMD EPYC).", "Our DFT code, r²SCAN single point, 5 runs (12 atoms): from 11 s (243 k-points, light settings) to 18 s (243 k-points, spin-polarised, light settings) on 4 vCPUs (AMD EPYC), summing to 71 s.", "Our DFT code, r²SCAN relaxation (12 atoms, 200 k-points, 6 steps): 14 s on 16 vCPUs (AMD EPYC).", "Our DFT code, r²SCAN single point with band energies (12 atoms, 200 k-points, bands at 119 k-points): 10 s on 16 vCPUs (AMD EPYC).", "Our DFT code, r²SCAN single point with density of states (12 atoms, 81 k-points, 648-point k-mesh for the density of states): 14 s on 4 vCPUs (AMD EPYC).", "Our DFT code, r²SCAN+SOC single point with density of states (12 atoms, 81 k-points, 648-point k-mesh for the density of states): 18 s on 16 vCPUs (AMD EPYC).", "Together these used 18 vCPU-minutes."]}}